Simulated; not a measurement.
{"formula": "Y2Sc5Zr", "space_group": "Pbam", "property": "magnetic ground state among collinear orders", "method": {"name": "r²SCAN", "program": "dft", "known_error": "On metals with no moment on V to Ni or in an f shell in our tests, it told rightly whether a magnet has a net moment or is an antiferromagnet in 4 of 7, gave moments to 7 of 18 that have no magnetic order, and made weak magnets' moments several times too large. Its competing phases and elements may have used any of our builds. Put on one zero, their energies agreed within 0.13 meV per atom in nine of ten, but about one magnetic run in fifty ended in another state."}, "notes": ["The moments are spins alone, and a site's is that within a sphere whose radius is about 0.4 of its atom's shortest bond.", "A label such as Sc2 counts that element's sites, in the structure's order."], "caution": "Some of these results are doubtful; see the notes after them.", "values": {"magnetic_order": "antiferromagnetic", "kind_of_order_is_decided_in_this_method": false, "net_moment_μB_per_formula_unit": 0.0, "site_moments_μB": {"Sc2": [0.29, -0.29], "Sc3": [0.35, -0.35]}, "list_of_orders": [{"order": "Sc opposed to Zr (spins opposed in all of the Sc3–Zr pairs at 3.31 Å, all of the Sc2–Zr pairs at 3.32 Å, none of the Sc1–Sc2 pairs at 3.37 Å, none of the Sc2–Sc2 pairs at 4.64 Å and none at 4.76 Å) (0.3 μB on Zr)", "energy_meV_per_magnetic_atom": 0}, {"order": "the ground state's order (spins opposed in all of the Sc2–Sc2 pairs at 4.64 Å and 1/5 at 4.76 Å)", "energy_meV_per_magnetic_atom": 0.2}, {"order": "spins opposed in half of the Sc1–Sc2 pairs at 3.37 Å, all of the Sc2–Sc2 pairs at 4.64 Å and 1/5 at 4.76 Å", "energy_meV_per_magnetic_atom": 0.2}]}, "structure": {"cell": {"a": 6.701, "b": 13.369, "c": 4.763}, "sites": [["Y", "4g", 0.2471, 0.3782, 0], ["Sc", "2b", 0, 0, 0.5], ["Sc", "4g", 0.2416, 0.6224, 0], ["Sc", "4h", 0.0019, 0.255, 0.5], ["Zr", "2d", 0, 0.5, 0.5]], "relaxed_in": "r²SCAN", "starting_structure": "a calculated one from the Alexandria database"}, "ground_state": {"method": "r²SCAN", "program": "dft", "energy_above_hull_meV_per_atom": 111}, "notes_on_the_results": {"notes": ["By their coarse meshes of k-points, the list's energies can be several meV off.", "The magnetic order is undecided, since the lowest states are too close to rank with confidence. One of them has a net moment of 2.1 μB per formula unit, and the values are for another. Spins are parallel out to 3.43 Å, and opposed in all of the Sc2–Sc2 pairs at 4.60 Å and in none of the Sc3–Sc3 pairs at 4.76 Å. The spins form (010) layers 1.7 to 3.3 Å apart, three up and three down. DFT often gives a metal weak moments that the real one lacks, so this one's may not be real.", "This is the lowest state found from 56 collinear starts. The list's distances and energies, per magnetic atom, are from rougher runs with fewer k-points, on the structure relaxed from parallel spins. With the two compared states relaxed and with the full k-points, this state lies 0.6 meV per magnetic atom below the state that parallel spins led to. The order that is lowest in the list ends 0.6 meV per magnetic atom above this one. Some spins of a parallel start turned over by themselves, so there is no relaxed parallel state to compare with. The list leaves out further states, from +1.8 up. The atoms that count as magnetic here are 4/5 of the Sc."]}}